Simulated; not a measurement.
{"formula": "CaIn2F8", "space_group": "C2/m", "property": "point defect", "of": {"defect": "interstitial H"}, "method": {"name": "r²SCAN supercell at one k-point, searched from several starting structures in PBEsol, corrected for its size, and set against HSE06's band edges", "program": "VASP 6.6.1, with our DFT code for the band edges and the permittivity, and pydefect 0.10.1 for the correction"}, "notes": ["Charges from +1 to −1 were calculated, in a supercell of 88 atoms whose images lie 11.5 Å apart. There, at one mean-value k-point, away from Γ, VASP relaxed eleven defect structures with PBEsol, and then, with r²SCAN, the best at each charge that the defect held. A relaxation stops, often at its first step in the second functional, once it is predicted to gain under 4 meV more in the first or 8 meV in the second, and that gain is counted. One that runs out of steps may have up to 50 meV left. The size correction (after Kumagai and Oba) uses a static permittivity of 5.0 to 10.6 by axis.", "The remaining notes are on the crystal's structure and ground state.", "The gap of a halide in r²SCAN is typically 25 to 35% too narrow, by our tests."], "caution": "Some of these results are doubtful; see the notes after them.", "values": {"host_band_gap_eV": 6.9, "stable_charges": [1, 0, -1], "transition_levels": [{"charges": "+1/0", "above_valence_band_eV": 5.4, "below_conduction_band_eV": 1.5, "kind": "electron localised at the defect"}, {"charges": "0/-1", "above_valence_band_eV": null, "below_conduction_band_eV": null}], "formation_energy_with_fermi_level_at_valence_band_top_eV": {"+1": -3.91, "0": 1.49, "-1": 7.82}, "formation_energy_with_fermi_level_in_mid_gap_eV": -0.46, "growth_for_these_energies": {"favours_the_defect": "most", "chemical_potentials_from_elements_at_0_K_eV": {"H": -0.71}, "in_equilibrium_with": ["H₂ gas at 1000 K and 1 bar"]}, "unpaired_electrons": {"+1": 0, "0": 1, "-1": 0}, "capture_of_a_carrier": {"charge_before": 0, "captures": "hole", "zero_phonon_line_eV": 5.4, "relaxation_energy_eV": 2.12, "mean_phonon_energy_meV": 51, "huang_rhys_factor": 41.3, "classical_barrier_to_nonradiative_capture_eV": 1.27, "emission_peak_if_radiative_eV": 3.28, "emission_width_at_300_K_eV": 0.89}}, "structure": {"cell": {"a": 8.886, "b": 6.689, "c": 5.512, "beta": 103.21}, "sites": [["Ca", "2a", 0, 0, 0], ["In", "4i", 0.3192, 0, 0.5561], ["F", "4i", 0.1883, 0, 0.811], ["F", "4i", 0.438, 0, 0.2683], ["F", "8j", 0.1433, 0.1921, 0.3206]], "relaxed_in": "r²SCAN", "starting_structure": "a calculated one from the Alexandria database"}, "ground_state": {"method": "r²SCAN", "program": "our DFT code", "energy_above_hull_meV_per_atom": 33, "magnetic_order": "none"}, "notes_on_the_results": {"notes": ["Aligned by the mean electrostatic potential, HSE06's valence-band top lies 1.09 eV below r²SCAN's, and its conduction-band bottom 0.37 eV above r²SCAN's, whose gap is 5.45 eV with the supercell's settings. Unless it is said below, a deep level stays put while those edges move, so its depth changes by that edge's shift.", "At the level (+1/0) the electron is localised on a single In (one with 7 F neighbours). Its energy is taken from the orbital that it fills, in the distorted cell with that orbital empty, since r²SCAN would spread it out, and moves with the conduction-band bottom from r²SCAN to HSE06. The level (0/−1) isn't settled, since if the localised electron comes out too deep, it comes out too near the conduction band. The crossing (+1/−1) doesn't depend on that, and lies 5.87 eV above the valence-band top.", "At a charge of +1, it has 2 F at 1.14 Å. At a charge of −1, it has 1 In at 1.70 Å, and one F atom has moved 1.1 Å away from it. At a charge of 0 the defect has the localised electron. 56% of its orbital is on one In, with 20% in all on three F nearby. The In's 7 bonds to F, of 2.08 to 2.19 Å, lengthen by between 0.13 and 0.30 Å.", "At a charge of 0 the defect can capture a hole from the valence-band top, which frees 5.40 eV. The atoms then move, by 4.3 amu^½ Å in mass-weighted distance, and give 2.12 eV to phonons, so the emission peaks at 3.28 eV. Of that relaxation, 0.55 eV is the correction for the cell's size, mostly for the ions' polarisation beyond it. The motion and its forces are only those within the cell. By the forces that set off that motion, the phonons' mean energy is 51 meV, and so the Huang–Rhys factor is 41. That makes the band 0.78 eV wide at half its height in the cold, and 0.89 eV at 300 K. The two states' parabolas cross 1.3 eV up, which is the classical barrier to capture without light. Any error in HSE06's gap passes into these energies. Stiff modes rule the phonons' mean energy, so the Huang–Rhys factor is a lower bound. The hole is taken from its band's edge, though by this method it first traps itself in this crystal, by 1.89 eV, which would lower the zero-phonon line by as much. In our tests in GaN, this method's emission peaks were 0.15 to 0.9 eV too low.", "By this method an electron also traps itself in the perfect crystal, by 0.52 eV, so no more than the rest of its depth binds it to the defect.", "These numbers aren't settled, and are only for information. Counted from the valence-band top, the runs put the level (0/−1) at 6.33 eV.", "H₂ is taken as no richer than at 1000 K and 1 bar, and all else is at 0 K. Steam and hydrogen's other gaseous compounds are counted only as solids at 0 K, so in a crystal that hydrogen reduces easily the true formation energy is higher. With the Fermi level less than 3.91 eV above the valence-band top its energy is below zero, so it would form until it had pushed the Fermi level back.", "The charge 0 may not be stable, since its electron moves with a band edge that may lie far beyond HSE06's. Only its likeliest places were calculated, so a lower one may have been missed. Only the nearest neighbours are listed, so longer bonds may be left out. HSE06 often makes so wide a gap too narrow, by a few tenths of an eV or, in the widest, by over 2 eV, so levels may lie further from one edge or both than is given, and one just inside the true gap may be missed. The edges' error also passes into the formation energies of charged states, and of those with a shallow or localised carrier."], "on_the_method": {"known_error": "This sort of defect wasn't checked systematically, but donors' levels deeper than 0.1 eV were 0.4 eV from measured ones on average, and anion vacancies' 0.6 eV; formation energies were 0.5 eV off for Schottky and Frenkel pairs, nearly all in halides, and a like calculation of neutral oxygen vacancies was 0.8 eV off."}}, "run_times": {"this_property": ["Our DFT code, r²SCAN single point (11 atoms, 60 k-points): 13 s on 4 vCPUs (Intel Xeon).", "Our DFT code, HSE06 single point (11 atoms, 36 k-points): 15 s on 16 vCPUs (AMD EPYC).", "Our DFT code, r²SCAN single point with band energies (11 atoms, 147 k-points, bands at 4 k-points): 11 s on 4 vCPUs (Intel Xeon).", "Our DFT code, r²SCAN DFPT Γ-point phonons, permittivity and Born charges with their ground state (11 atoms, 60 k-points, further k-points of its own for the field's response): 20 s on 16 vCPUs (AMD EPYC).", "pydefect, finite-size charge corrections, 18 runs: 2 to 4 s each on 4 vCPUs, summing to 46 s.", "Its runs, timed or not, include those on the perfect crystal, and any on an element, but not those behind its hull of competing phases."]}}